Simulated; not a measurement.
{"formula": "CaAlSiO4F", "space_group": "C2/c", "property": "point defect", "of": {"defect": "O on F's site"}, "method": {"name": "r²SCAN supercell at one k-point, searched from several starting structures in PBEsol, corrected for its size, and set against HSE06's band edges", "program": "VASP 6.6.1, with our DFT code for the band edges and the permittivity, and pydefect 0.10.1 for the correction", "known_error": "This sort of defect wasn't checked systematically, but donors' levels deeper than 0.1 eV were 0.4 eV from measured ones on average, and anion vacancies' 0.6 eV; formation energies were 0.5 eV off for Schottky and Frenkel pairs, nearly all in halides, and a like calculation of neutral oxygen vacancies was 0.8 eV off."}, "notes": ["The remaining notes are on the crystal's structure and ground state.", "The gap in r²SCAN is typically 20 to 30% too narrow, by our tests."], "caution": "Some of these results are doubtful; see the notes after them.", "values": {"host_band_gap_eV": 7.27, "stable_charges": [0, -1], "transition_levels": [{"charges": "0/-1", "above_valence_band_eV": 1.9, "below_conduction_band_eV": 5.37}], "formation_energy_with_fermi_level_at_valence_band_top_eV": {"+1": 1.82, "0": 1.5, "-1": 3.4}, "formation_energy_with_fermi_level_in_mid_gap_eV": -0.24, "growth_for_these_energies": {"favours_the_defect": "most", "chemical_potentials_from_elements_at_0_K_eV": {"O": -1.1, "F": -3.19}, "in_equilibrium_with": ["O₂ gas at 1000 K and 1 bar", "solid CaF₂ from the Materials Project", "solid Al₂SiO₅ from the Materials Project", "solid Ca₃Al₂Si₃O₁₂ from the Materials Project"]}, "opposite_growth": {"chemical_potentials_from_elements_at_0_K_eV": {"O": -4.53, "F": -4.88}, "in_equilibrium_with": ["elemental Si", "solid CaF₂ from the Materials Project", "solid SiO₂ from the Materials Project", "solid Al₂SiO₅ from the Materials Project"], "adds_to_formation_energy_eV": 1.75}, "unpaired_electrons": {"0": 1, "-1": 0}, "capture_of_a_carrier": {"charge_before": 0, "captures": "electron", "zero_phonon_line_eV": 5.37, "relaxation_energy_eV": null, "mean_phonon_energy_meV": null, "huang_rhys_factor": null, "classical_barrier_to_nonradiative_capture_eV": null, "emission_peak_if_radiative_eV": null, "emission_width_at_300_K_eV": null}}, "structure": {"cell": {"a": 6.445, "b": 8.503, "c": 6.923, "beta": 114.81}, "sites": [["Ca", "4e", 0, 0.3356, 0.25], ["Al", "4a", 0, 0, 0], ["Si", "4e", 0, 0.6855, 0.25], ["O", "8f", 0.0981, 0.2054, 0.6113], ["O", "8f", 0.196, 0.4345, 0.9075], ["F", "4e", 0, 0.0676, 0.25]], "relaxed_in": "r²SCAN", "starting_structure": "a measured one from the Crystallography Open Database"}, "ground_state": {"method": "r²SCAN", "program": "our DFT code", "energy_above_hull_meV_per_atom": 0, "magnetic_order": "none"}, "notes_on_the_results": {"notes": ["Charges from +1 to −1 were calculated, in a supercell of 80 atoms whose images lie 9.8 Å apart. There, at one mean-value k-point, away from Γ, VASP relaxed about 14 defect structures with PBEsol, and then, with r²SCAN, the best at each charge that the defect held. A relaxation stops, often at its first step in the second functional, once it is predicted to gain under 4 meV more in the first or 8 meV in the second, and that gain is counted. One that runs out of steps may have up to 50 meV left. The size correction (after Kumagai and Oba) uses a static permittivity of 7.2 to 12.4 by axis.", "Aligned by the mean electrostatic potential, HSE06's valence-band top lies 0.85 eV below r²SCAN's, and its conduction-band bottom 0.23 eV above r²SCAN's, whose gap is 6.18 eV with the supercell's settings. Unless it is said below, a deep level stays put while those edges move, so its depth changes by that edge's shift.", "No positive state was found to be stable in the gap (though the crossing (+1/0) lies only 0.33 eV inside the valence band).", "At a charge of −1, it has 2 Al at 1.73 Å and 1 Ca at 2.16 Å, where F had 2 Al at 1.82 Å and 1 Ca at 2.28 Å. At a charge of 0, with one unpaired electron and 70% of the atoms' spin on one O, it has 2 Al at 1.81 Å and 1 Ca at 2.31 Å, where F had 2 Al at 1.82 Å and 1 Ca at 2.28 Å.", "At a charge of +1 it or the atoms near it can rearrange, but the best such structure that was found misses being stable by 0.33 eV where it comes nearest: it has 1 O at 1.52 Å, 2 Al at 1.94 to 2.01 Å and 1 Ca at 2.30 Å, where F had 2 Al at 1.82 Å and 1 Ca at 2.28 Å, and lies 0.6 Å off the site, and one O atom has moved 1.0 Å towards the defect's site.", "At a charge of 0 the defect can capture an electron from the conduction-band bottom, which frees 5.37 eV. The energy that the atoms then give to phonons is too sensitive to the small forces that were left on the initial structure, so it isn't given, and nor is what follows from it. Any error in HSE06's gap passes into these energies.", "Where this defect's charge is +1, an atom has left its site, or a carrier lies some way off, so the defect has no clear centre. The size correction's point charge is then put at whichever of several places, among the defect's parts, makes the correction largest. One point charge describes so extended a defect only roughly, so that energy and its levels are less sure.", "F₂ and O₂ are taken as no richer than at 1000 K and 1 bar, and all else is at 0 K. With the Fermi level less than 3.87 eV below the conduction-band bottom its energy is below zero, so it would form until it had pushed the Fermi level back.", "Only the nearest neighbours are listed, so longer bonds may be left out. HSE06 often makes so wide a gap too narrow, by a few tenths of an eV or, in the widest, by over 2 eV, so levels may lie further from one edge or both than is given, and one just inside the true gap may be missed. The edges' error also passes into the formation energies of charged states, and of those with a shallow or localised carrier.", "At positive charges the search also started with this O bonded to a neighbouring atom. Where that left a charge with several likely forms, r²SCAN relaxed each, and chose among them. A lower form that none of the starts leads to isn't ruled out."]}, "run_times": {"this_property": ["Our DFT code, r²SCAN single point (16 atoms, 63 k-points): 8 s on 4 vCPUs (AMD EPYC).", "Our DFT code, HSE06 single point (16 atoms, 30 k-points): 19 s on 16 vCPUs (AMD EPYC).", "Our DFT code, r²SCAN single point with band energies (16 atoms, 135 k-points, bands at 4 k-points): 17 s on 4 vCPUs (AMD EPYC).", "Our DFT code, r²SCAN DFPT Γ-point phonons, permittivity and Born charges with their ground state (16 atoms, 63 k-points, further k-points of its own for the field's response): 32 s on 16 vCPUs (AMD EPYC).", "pydefect, finite-size charge corrections, 15 runs: 1 to 4 s each on 4 vCPUs, summing to 39 s.", "Its runs, timed or not, include those on the perfect crystal, and any on an element, but not those behind its hull of competing phases."]}}